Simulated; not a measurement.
{"formula": "Ca2Ag3Al", "space_group": "P6_3/mmc", "property": "relaxed structure and formation energy", "method": {"name": "r²SCAN", "program": "dft", "known_error": "On alloys and other crystals with few anions or none in our tests, it missed measured formation enthalpies by 0.05 eV per atom and volumes by 1.5% on average. Its competing phases and elements may have used any of our builds. Put on one zero, their energies agreed within 0.13 meV per atom in nine of ten, but about one magnetic run in fifty ended in another state."}, "notes": ["A learned potential took the relaxation's first steps, and DFT finished it. No distortion of lower symmetry was looked for, except any that an order of spins or orbitals brings, so the crystal may be unstable against one.", "The hull is built from a list of measured and predicted phases of these elements, in the same method. Most of those were relaxed by a learned potential and then loosely by DFT, which in a few left the potential's cell as it was.", "In our tests the cohesive energies of 22 transition metals missed by 0.4 eV per atom on average, and a compound carries its elements' errors in proportion.", "The states at the Fermi level are averaged over about 0.1 eV.", "The formation energy is relative to fcc Ca, fcc Ag and fcc Al.", "Our list of phases has no other structure of this formula, so none was compared."], "values": {"formation_energy_eV_per_atom": -0.318, "energy_above_hull_meV_per_atom": 0, "cohesive_energy_eV_per_atom": 3.05, "band_gap_eV": 0.0, "states_at_fermi_level_per_eV_per_atom": 0.41, "unenhanced_sommerfeld_coefficient_mJ_per_K2_per_mol_of_atoms": 0.97, "density_g_per_cm3": 5.55, "volume_Å3_per_atom": 21.49, "magnetic_order": "none", "dimensions_of_bonding": 3, "is_polar": false, "nearest_neighbours_Å": {"Ag–Al": 2.79, "Ca–Ag": 3.2}, "neighbours": {"Ca": "9 Ag (3 at 3.20 and 6 at 3.37 Å), 3 Al at 3.37 Å and 4 Ca (1 at 3.46 and 3 at 3.48 Å)", "Ag": "2 Al at 2.79 Å, 4 Ag (2 at 2.88 and 2 at 2.90 Å) and 6 Ca (2 at 3.20 and 4 at 3.37 Å) [icosahedron]", "Al": "6 Ag at 2.79 Å and 6 Ca at 3.37 Å [icosahedron]"}, "lowest_mixture_of_other_formulas": [{"formula": "CaAg2", "space_group": "Imma", "share_of_atoms": 0.5, "formation_energy_eV_per_atom": -0.28, "structure_is_from": "the Materials Project"}, {"formula": "CaAgAl", "space_group": "Pnma", "share_of_atoms": 0.5, "formation_energy_eV_per_atom": -0.341, "structure_is_by_analogy": true}], "energy_above_that_mixture_meV_per_atom": -7}, "structure": {"cell": {"a": 5.776, "c": 8.924}, "sites": [["Ca", "4f", "1/3", "2/3", 0.0564], ["Ag", "6h", 0.8327, 0.6654, 0.25], ["Al", "2a", 0, 0, 0]], "relaxed_in": "r²SCAN", "before_relaxation": {"source": "a calculated one from the Alexandria database", "space_group": "P6_3/mmc", "cell": {"a": 5.819, "c": 9.014}, "sites": [["Ca", "4f", "1/3", "2/3", 0.0565], ["Ag", "6h", 0.833, 0.666, 0.25], ["Al", "2a", 0, 0, 0]]}}, "notes_on_the_results": {"notes": ["The relaxed crystal is itself among the listed phases, one from Alexandria.", "No lower state came from starting with parallel or opposed spins."]}, "run_times": {"relaxation_and_ground_state": ["The learned potential PET-MAD, first guess at the structure, which DFT may not use (12 atoms): 15 s on 4 vCPUs (AMD EPYC).", "r²SCAN single point, 9 runs (12 atoms): from 9 s (48 k-points, spin-polarised) to 21 s (144 k-points, spin-polarised, light settings) on 4 vCPUs (AMD EPYC), summing to 2.2 min.", "r²SCAN single point, 2 runs (24 atoms, 72 k-points, spin-polarised, light settings): 25 to 26 s each on 16 vCPUs (AMD EPYC).", "r²SCAN relaxation, 2 runs (12 atoms, 5 steps): 10 s (196 k-points) and 13 s (486 k-points) on 16 vCPUs (AMD EPYC).", "r²SCAN single point with band energies (12 atoms, 245 k-points, bands at 95 k-points): 13 s on 16 vCPUs (AMD EPYC).", "Together these used 33 vCPU-minutes."]}}